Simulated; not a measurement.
{"formula": "CePd2P2", "space_group": "I4/mmm", "property": "relaxed structure and formation energy", "method": {"name": "r²SCAN", "program": "dft", "known_error": "On compounds other than oxides and halides in our tests, it missed measured formation enthalpies by 0.06 eV per atom and volumes by 1.6% on average. Its competing phases and elements may have used any of our builds. Put on one zero, their energies agreed within 0.13 meV per atom in nine of ten, but about one magnetic run in fifty ended in another state."}, "notes": ["A learned potential took the relaxation's first steps, and DFT finished it. No distortion of lower symmetry was looked for, except any that an order of spins or orbitals brings, so the crystal may be unstable against one.", "The hull is built from a list of measured and predicted phases of these elements, in the same method. Most of those were relaxed by a learned potential and then loosely by DFT, which in a few left the potential's cell as it was.", "In our tests the cohesive energies of 22 transition metals missed by 0.4 eV per atom on average, and a compound carries its elements' errors in proportion.", "The states at the Fermi level are averaged over about 0.1 eV.", "The formation energy is relative to fcc Ce, fcc Pd (ferromagnetic in r²SCAN, unlike the real metal; the moments lower that metal by about 10 meV per Pd atom) and black P (measured enthalpies usually start from red P or else from white P, which lies higher).", "Our list of phases has no other structure of this formula, so none was compared.", "The relaxed crystal is itself among the listed phases, one from the Materials Project.", "r²SCAN leaves the 4f electron of trivalent Ce at the Fermi level, which can make an insulator a metal. A partly filled 4f shell has several states in r²SCAN, and a calculation can end in one that is up to 0.1 eV per atom above the lowest.", "r²SCAN can give a metal moments that are too large, or that the real one lacks, and can choose the wrong order.", "The moment on Ce is the spin alone, without the orbital moment, which opposes the spin and is usually larger."], "caution": "Some of these results are doubtful; see the notes after them.", "values": {"formation_energy_eV_per_atom": -1.057, "energy_above_hull_meV_per_atom": 9, "cohesive_energy_eV_per_atom": 4.85, "band_gap_eV": 0.0, "states_at_fermi_level_per_eV_per_atom": 0.33, "unenhanced_sommerfeld_coefficient_mJ_per_K2_per_mol_of_atoms": 0.79, "density_g_per_cm3": 8.03, "volume_Å3_per_atom": 17.16, "magnetic_order": "ferromagnetic", "kind_of_order_is_decided_in_this_method": false, "net_moment_μB_per_formula_unit": 0.86, "dimensions_of_bonding": 3, "is_polar": false, "nearest_neighbours_Å": {"P–P": 2.24, "Pd–P": 2.49, "Ce–P": 3.13}, "neighbours": {"Ce": "8 P at 3.13 Å and 8 Pd at 3.25 Å [2 more P at 3.91 Å]", "Pd": "4 P at 2.49 Å, 4 Pd at 2.92 Å and 4 Ce at 3.25 Å [PdP₄ tetrahedron]", "P": "1 P at 2.24 Å, 4 Pd at 2.49 Å and 4 Ce at 3.13 Å"}, "lowest_mixture_of_other_formulas": [{"formula": "Ce2Pd4P3", "space_group": "I-4m2", "share_of_atoms": 0.771, "formation_energy_eV_per_atom": -1.14, "structure_is_by_analogy": true}, {"formula": "PdP2", "space_group": "C2/c", "share_of_atoms": 0.171, "formation_energy_eV_per_atom": -0.497, "structure_is_from": "the Materials Project"}, {"formula": "CeP", "space_group": "Fm-3m", "share_of_atoms": 0.057, "formation_energy_eV_per_atom": -1.767, "structure_is_from": "the Materials Project"}], "energy_above_that_mixture_meV_per_atom": 9}, "measured": ["Measured: saturation moment per atom 0.386 μB (ThCr2Si2-type tetragonal, single crystal, VSM magnetometry)."], "structure": {"cell": {"a": 4.13, "c": 10.057}, "sites": [["Ce", "2a", 0, 0, 0], ["Pd", "4d", 0, 0.5, 0.25], ["P", "4e", 0, 0, 0.3884]], "relaxed_in": "r²SCAN", "before_relaxation": {"source": "a calculated one from the Materials Project", "space_group": "I4/mmm", "cell": {"a": 4.136, "c": 10.032}, "sites": [["Ce", "2a", 0, 0, 0], ["Pd", "4d", 0, 0.5, 0.25], ["P", "4e", 0, 0, 0.3886]]}}, "notes_on_the_results": {"notes": ["Through its 8 P, Ce shares faces with 4 Ce, edges with 4 Ce and 8 Pd, and corners with 16 Pd. Through its 4 P, Pd shares edges with 4 Ce and 4 Pd, and corners with 8 Ce and 4 Pd (Pd–P–Pd 112°).", "The magnetic order is undecided, since the lowest states are too close to rank with confidence."]}, "run_times": {"relaxation_and_ground_state": ["r²SCAN single point, 2 runs (5 atoms): 8 s (128 k-points, spin-polarised) and 8 s (400 k-points, light settings) on 4 vCPUs (Intel Xeon).", "r²SCAN relaxation (5 atoms, 512 k-points, spin-polarised, 4 steps): 2.3 min on 4 vCPUs (Intel Xeon).", "r²SCAN single point, 8 runs (spin-polarised): from 38 s (5 atoms, 400 k-points, light settings) to 1.7 min (5 atoms, 1,125 k-points) on 4 vCPUs (Intel Xeon), summing to 7.4 min.", "r²SCAN single point, 2 runs (10 atoms, spin-polarised): 22 s (256 k-points, light settings) and 99 s (576 k-points) on 16 vCPUs (Intel Xeon).", "r²SCAN single point with band energies (5 atoms, 1,152 k-points, bands at 284 k-points, spin-polarised): 28 s on 16 vCPUs (Intel Xeon).", "Together these used 80 vCPU-minutes."]}}